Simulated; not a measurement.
{"fragment": "SiBr4", "formula": "SiBr4", "face": "Mo(321)", "about": "Part of a network of reactions for the thermal atomic layer deposition of Mo on itself. The slab was cut from the crystal at rev-vdW-DF2's lattice (a = 3.149 Å), and is 8.2 Å thick, with its lowest 45% of atoms held. It has narrow (110) terraces, between close-packed steps. In rev-vdW-DF2's tests of this slab with Cl, CO and an adatom, a finer k-mesh than the energies' moved an energy of adsorption by up to 0.02 eV (0.9%), a wider cell (where the site was the same) by 0.010 eV (0.5%), and more held layers by 0.007 eV (0.4%), where the percentages are of those energies' mean size.", "method": "Plane-wave PAW DFT. rev-vdW-DF2 made the structures and vibrations, from starts that learned potentials proposed, and r²SCAN+rVV10, optB88-vdW and RPBE are single points on those structures. optB88-vdW is close kin to rev-vdW-DF2, so their agreement shows little, and RPBE has no dispersion, so it binds large fragments too weakly. A star marks what is adsorbed. Each fragment is alone in its cell on a clean face, where a film that grows is crowded and rough. Energies are electronic, with no zero-point energy unless they say so. The slab is Mo66, with its lowest 30 atoms held, in a cell of 1.11 nm² by 27.5 Å, with a dipole correction. Its k-mesh is 2×2 shifted for structures and 3×3 for energies, which are extrapolated from a Gaussian smearing of 0.2 eV. Each energy had a search for lower electronic states. rev-vdW-DF2's also tested for a magnet, and the other methods have spin only where it found one. Free molecules and solids were relaxed in rev-vdW-DF2 too, in cells and meshes of their own, and each method has one cutoff for them and the slab. Atoms count as bonded within 1.22 times the sum of their covalent radii plus 0.1 Å, and hollows of different stacking aren't told apart. Wavenumbers are with the slab held still, so by the reduced mass the stretch of a bond to one of its atoms is too low, by up to about half where that atom is much the lighter.", "search": "The learned potential PET-MAD relaxed 112 starts, which were made by bringing the free molecule down onto the face, so a form that lies behind a barrier isn't among them. It then tried 96 changes to the lowest. Another learned potential relaxed 144 more starts. DFT relaxed 5 of the proposed structures.", "known_errors": ["Against 9 binding energies of H, O and small molecules on Ru, Rh and Ir, derived from measurements, the mean absolute error was 0.33 eV (29% of the mean size) in rev-vdW-DF2, 0.49 (43%) in r²SCAN+rVV10, 0.33 (29%) in optB88-vdW and 0.29 (25%) in RPBE. In rev-vdW-DF2, all of them were too strong. RPBE's error is mostly that of NH₃ and two alkanes, which it binds too weakly or not at all. In rev-vdW-DF2, 7 differences between them of over 0.2 eV (0.61 on average) were 25% off, and 100% had the right sign. So rev-vdW-DF2 missed our pass mark (0.2 eV and 25%, with differences under 50% off and 85% right in sign). Trends between faces are barely tested. No measured case had a halogen, a precursor or a large ligand, or was on Mo or a compound.", "A random 75 early fragments were searched again, about three times as hard and from another seed. In rev-vdW-DF2 that found a state over 0.1 eV lower (3% of a mean formation energy) in 6 of them, by at most 0.8 eV. The larger ones among them had had about 50 to 65 starts on PET-MAD, where later ones have 112."], "first_starts_that_became_something_else_on_PET-MAD": {"SiBr* + 3 Br*": 54, "4 Br* + Si*": 16, "SiBr3* + Br*": 1}, "outcome": "No minimum was found in which it stays whole. In rev-vdW-DF2 the lowest of its starts relaxed to SiBr* + 3 Br*.", "run_times": ["a search for a fragment's poses with the learned potential PET-MAD (71 atoms): 542 s on 16 vCPUs (AMD EPYC).", "relaxations with a learned potential, and not DFT (71 atoms): 51 s on one shared H100.", "rev-vdW-DF2 relaxation of a slab, 6 runs (66 to 71 atoms): 29 to 665 s each on 16 vCPUs (AMD EPYC, Intel Xeon).", "rev-vdW-DF2 single point on a slab, with a search for lower electronic states, 2 runs (66 atoms): 27 to 326 s each on 16 vCPUs (AMD EPYC).", "r²SCAN+rVV10 single point on a slab, with a search for lower electronic states (66 atoms): 185 s on 16 vCPUs (AMD EPYC).", "optB88-vdW single point on a slab, with a search for lower electronic states (66 atoms): 40 s on 16 vCPUs (AMD EPYC).", "RPBE single point on a slab, with a search for lower electronic states (66 atoms): 35 s on 16 vCPUs (AMD EPYC)."]}